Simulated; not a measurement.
{"material": "amorphous Ta₄₁Hf₂₇Zr₂₇Al₅ oxide", "nominal_atomic_percent": {"Al": 1.57, "Hf": 8.49, "O": 68.55, "Ta": 12.89, "Zr": 8.49}, "how_its_cells_were_made": "The learned potential PET-MAD-S 1.6 cooled 6 melts of about 101 atoms (starting temperature 4200 to 4500 K) at 92 to 99 K/ps, with its pressure corrected to DFT's, to 45% of their starting temperature, and then to 300 K in a few ps. VASP, in r²SCAN+rVV10 without spin, then relaxed each glass's atoms and volume at 0 K. Springs kept the hot anions from pairing. So fast a quench leaves more disorder than a real glass has, and the composition may really crystallise or unmix.", "cell": "Number 5 of 6. One cell's values scatter about the glass's.", "atoms_in_the_cell": {"Al": 1, "Hf": 9, "O": 68, "Ta": 13, "Zr": 8}, "structure": {"method": "A learned potential's quench, last relaxed in r²SCAN+rVV10 by our DFT code.", "cubic_cell_side_angstrom": 10.841, "positions_angstrom": {"Al": [[2.74, 0.74, 3.69]], "Hf": [[8.36, 3.6, 9.0], [6.8, 6.18, 9.12], [1.73, 1.24, 8.15], [1.13, 4.85, 9.08], [0.16, 2.16, 0.17], [1.95, 3.18, 5.96], [9.5, 4.78, 6.21], [4.58, 3.73, 8.19], [9.84, 7.24, 3.6]], "O": [[8.8, 9.32, 1.17], [7.51, 1.7, 8.54], [2.49, 10.19, 8.02], [9.17, 0.67, 2.69], [4.79, 2.26, 9.59], [7.71, 9.04, 5.42], [2.7, 10.27, 5.18], [5.81, 5.87, 5.13], [9.15, 2.93, 7.14], [1.96, 1.67, 10.08], [4.7, 0.31, 10.84], [3.71, 7.12, 4.34], [0.32, 4.03, 5.09], [5.79, 3.6, 3.75], [7.78, 7.03, 3.57], [6.41, 4.07, 9.21], [3.33, 0.74, 1.99], [3.07, 9.11, 2.73], [1.06, 1.18, 6.18], [8.23, 4.48, 4.71], [0.14, 9.12, 6.8], [10.32, 8.51, 9.84], [10.07, 3.26, 1.71], [2.25, 5.41, 3.08], [10.36, 3.65, 9.82], [5.78, 6.23, 2.21], [0.04, 0.21, 0.55], [6.19, 2.01, 1.2], [5.17, 5.82, 7.74], [1.67, 2.93, 1.3], [7.39, 1.67, 3.85], [10.45, 0.97, 8.63], [6.92, 0.5, 5.84], [4.18, 4.02, 1.13], [9.01, 6.9, 1.53], [0.38, 5.76, 0.12], [7.16, 8.01, 8.18], [0.46, 8.26, 2.02], [5.22, 8.59, 1.13], [2.79, 6.93, 1.16], [5.08, 6.21, 10.27], [5.17, 8.26, 6.35], [0.99, 0.01, 3.3], [5.11, 10.47, 7.36], [1.02, 7.78, 4.53], [2.82, 7.72, 6.7], [6.92, 9.78, 3.0], [0.11, 5.55, 7.48], [8.35, 2.18, 10.81], [10.48, 5.48, 2.86], [9.69, 9.38, 3.89], [3.02, 4.36, 9.34], [3.3, 2.23, 7.3], [2.15, 2.45, 4.03], [8.34, 5.24, 10.36], [8.23, 5.28, 7.78], [2.47, 9.29, 10.76], [4.37, 1.18, 4.48], [7.1, 10.48, 10.33], [9.48, 0.46, 5.63], [5.69, 3.11, 6.53], [3.17, 4.85, 6.24], [7.31, 7.59, 10.61], [9.85, 6.68, 5.52], [1.59, 6.91, 8.88], [8.29, 10.15, 7.95], [1.06, 3.23, 7.78], [7.87, 4.45, 2.06]], "Ta": [[4.33, 6.39, 6.12], [4.36, 5.83, 1.02], [8.01, 10.63, 4.22], [3.57, 9.56, 6.69], [9.53, 5.23, 1.0], [5.83, 2.11, 5.0], [3.82, 9.8, 1.06], [9.05, 1.02, 7.43], [6.85, 5.21, 3.7], [10.38, 10.07, 2.01], [6.71, 9.41, 6.91], [6.44, 1.34, 10.27], [2.33, 7.4, 3.17]], "Zr": [[8.01, 2.43, 2.01], [0.45, 10.33, 5.23], [8.41, 9.03, 9.8], [7.11, 8.09, 1.81], [3.55, 2.19, 0.49], [0.76, 7.31, 6.72], [1.01, 3.91, 3.02], [1.12, 7.76, 10.59]]}}, "density": {"method": "The volume that VASP's r²SCAN+rVV10 gave after the learned potential's quench.", "known_error": "It was 4% from the measured density (root mean square) in 45 oxide glasses and dense films.", "g_per_cm3": 7.56}, "thermal_conductivity": {"method": "Calculated by the harmonic theory of Allen and Feldman, in r²SCAN+rVV10 without spin, by our plane-wave PAW DFT code. That relaxed the cell's atoms again at its volume, to 0.003 eV/Å, and found its force constants by perturbation theory, at 500 eV and Γ. They were interpolated to 4×4×4 wavevectors, with the long-ranged forces of the Born charges. A mode's diffusivity sums its couplings to the others by the heat flux, and we gave that sum's delta function a Gaussian's standard deviation of 1.1 meV, which is four spacings of the lower half of the modes. The modes have Bose–Einstein statistics, and the structure is frozen at every temperature. Anharmonicity, the long free paths of sound waves, any electrons' heat and a film's interfaces are left out.", "known_error": "It usually reads low, and it failed its check on films. For about 55 bulk oxide glasses at room temperature, it gave a median 0.8 of the measured value, and 0.65 to 1.1 for eight in ten. About a quarter of those were measured as diffusivities, which we multiplied by our own heat capacities. For 19 oxide and nitride films the median was 0.8 too, but that range was 0.5 to 1.6, and it predicted the changes between one laboratory's films no better than assuming none. In–Zn and In–Ga–Zn oxides read 0.45 to 0.75, and no oxide of Hf or Zr could be checked. Other temperatures are nearly unchecked, and the cold values can be much lower still, as Si₃N₄'s was at 100 K.", "at_300_k_w_per_m_k": 0.811, "along_x_y_and_z_at_300_k_w_per_m_k": [0.826, 0.821, 0.786], "by_temperature_w_per_m_k": {"100 K": 0.401, "150 K": 0.551, "200 K": 0.664, "250 K": 0.749, "300 K": 0.811, "400 K": 0.892, "500 K": 0.938, "600 K": 0.966}}, "dielectric_response": {"method": "Perturbation theory in r²SCAN+rVV10 by our DFT code, on a shifted 2×2×2 mesh, with the ions' part from the harmonic modes at Γ. One soft mode can dominate that part in a cell.", "known_error": "These weren't themselves checked against measurements. In 356 oxide cells both constants were a median 2% above those of a method in VASP, whose static constant erred by about 25% against measured oxides. That one was 1.6 to 1.8 times too high for five of nine films with much La or Zr, and only 0.4 to 0.6 of the four highest measured constants, those of Nb₂O₅, SrTa₂O₆, LaLuO₃ and a bismuth borate.", "electronic_dielectric_constant": 4.4, "static_dielectric_constant": 19.8, "mean_born_charges_e": {"Al": 3.76, "Hf": 5.26, "O": -2.49, "Ta": 5.87, "Zr": 5.27}}, "run_times": ["r²SCAN+rVV10 relaxation, perturbation theory with a field and Allen–Feldman sums in our DFT code (99 atoms): 582 s on 16 vCPUs (AMD EPYC)."]}